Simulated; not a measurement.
{"formula": "Pt9Zn2Sb", "space_group": "P4/mmm", "property": "Mössbauer parameters", "of": {"nucleus": "121Sb"}, "method": {"name": "r²SCAN", "program": "dft", "known_error": "In our tests its isomer shifts missed 16 measured ones by 0.5 mm/s on average, and its quadrupole couplings missed 83 measured ones of various elements, three of them Sb's, by 10% in the median."}, "notes": ["The parameters are for atoms at rest. Velocities are for the γ ray of 37.13 keV. The coupling is eQVzz, for the ground level's tabulated quadrupole moment Q of −543 mb (Stone, IAEA, INDC(NDS)-0833, 2021).", "The isomer shift is against InSb, from the density at the nucleus by a straight line that is fitted to the measured shifts of 16 sites. In our tests that line put InSb itself at +0.47 mm/s, and not at zero. How well it ranks similar crystals hasn't been tested.", "Spin–orbit coupling is left out, which can move the gradients at and beside Pt and Sb. In our tests it moved some heavy elements' by next to nothing, and Bi's in Bi₂Se₃ by over half."], "structure": {"cell": {"a": 3.933, "c": 11.911}, "sites": [["Pt", "1a", 0, 0, 0], ["Pt", "2e", 0, 0.5, 0.5], ["Pt", "2g", 0, 0, 0.3384], ["Pt", "4i", 0, 0.5, 0.1772], ["Zn", "2h", 0.5, 0.5, 0.3411], ["Sb", "1c", 0.5, 0.5, 0]], "relaxed_in": "r²SCAN", "starting_structure": "a calculated one from the Alexandria database"}, "values": {"sites": {"Sb": {"isomer_shift_mm_per_s": -0.16, "quadrupole_coupling_mm_per_s": -2.7, "Vzz_1e21_V_per_m2": 6.15, "asymmetry": 0, "Vzz_axis": "along c"}}}, "ground_state": {"method": "r²SCAN", "program": "dft", "energy_above_hull_meV_per_atom": 17, "magnetic_order": "none"}, "notes_on_the_results": {"notes": ["By Löwdin's projections, Sb's valence shell holds 1.72 s and 3.09 p electrons, of which the p orbital along the axis of Vzz holds 1.01 electrons, and the two across it 1.04 each on average. These counts move charge from anions to cations, so they compare only between sites with like neighbours, and to about 0.03 electron. In our tests an imbalance of under 0.2 electron followed the gradient poorly. In a few test crystals an s electron was worth about −19 mm/s of shift, and a p electron +1."]}, "run_times": {"this_property": ["r²SCAN single point with electric field gradients (12 atoms, 1,014 k-points): 14 s on 16 vCPUs (AMD EPYC).", "r²SCAN single point with electric field gradients (12 atoms, 486 k-points): 28 s on 4 vCPUs (AMD EPYC).", "r²SCAN single point (12 atoms, 486 k-points): 24 s on 4 vCPUs (AMD EPYC).", "Together these used 7.2 vCPU-minutes."]}}